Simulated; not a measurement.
{"formula": "K3AuSn4", "space_group": "Pmmn", "property": "surface energy and band edges", "of": {"face": "(0 1 0)", "termination": "K, with Sn at 1.66 Å beneath it as cut"}, "method": {"name": "r²SCAN on a slab, with HSE06 for the band edges that are marked so", "program": "dft", "known_error": "In our tests on ten faces, ionisation energies were on average 0.4 eV off in HSE06 and 0.8 in r²SCAN, and up to 1.1 and 1.7 too low (MgO), and seven faces' affinities 0.3 and 0.4 eV off on average, and up to 0.9 and 1.2; the surface energy is untested."}, "notes": ["The cut isn't flat, but goes round some atoms.", "The cut breaks 17.4 K–Sn (3.75 to 3.97 Å) bonds per nm², besides 8.7 K–K (4.03 to 4.15 Å) contacts, for the two new faces together.", "The slab is bare and stoichiometric. A learned potential (PET-OMat) chose its cut and starting positions, from which r²SCAN relaxed it, with its middle held. A reconstruction may have been missed.", "The values leave out spin–orbit coupling.", "The remaining notes are on the crystal's structure and ground state.", "In an intermetallic compound, boride, carbide or silicide of a transition metal, the gap in r²SCAN can be too wide as well as too narrow."], "caution": "Some of these results are doubtful; see the notes after them.", "structure": {"origin_choice": 2, "cell": {"a": 6.995, "b": 12.625, "c": 6.582}, "sites": [["K", "2a", 0.25, 0.25, 0.0616], ["K", "4e", 0.25, 0.005, 0.6698], ["Au", "2b", 0.25, 0.75, 0.8142], ["Sn", "4e", 0.25, 0.6268, 0.1665], ["Sn", "4f", 0.5257, 0.25, 0.5391]], "relaxed_in": "r²SCAN", "starting_structure": "a calculated one from the Materials Project", "slab": {"atoms": 32, "thickness_A": 25.2, "surface_cell": {"a": 6.58, "b": 7.0, "gamma": 90.0}}}, "values": {"surface_energy_J_per_m2": 0.25, "ionisation_energy_eV": 1.7, "electron_affinity_eV": 1.08, "ionisation_energy_hse06_eV": 1.87, "electron_affinity_hse06_eV": 1.08, "gap_at_face_eV": 0.62, "tensile_surface_stress_averaged_over_directions_N_per_m": 0.2, "outer_atoms_move_out_from_slab_middle_A": {"K": -0.22}}, "ground_state": {"method": "r²SCAN", "program": "dft", "energy_above_hull_meV_per_atom": 0, "magnetic_order": "none"}, "notes_on_the_results": {"notes": ["The ionisation energy lies outside the usual range, so it may be wrong.", "The final run, on a finer mesh than the relaxation's, leaves forces of up to 0.08 eV/Å, so the moves are rough.", "Another cut of this face gives 0.3 J/m²."]}, "run_times": {"this_property": ["The learned potential PET-OMat, first guess at the structure, which DFT may not use (16 atoms): 11 s on 4 vCPUs (AMD EPYC).", "The learned potential PET-OMat, screening and relaxations of candidate slabs, 3 runs (at most 128 atoms): from 29 s (1 face) to 6.6 min (13 faces) on 16 vCPUs, summing to 8.0 min.", "r²SCAN single point, 13 runs: from 10 s (16 atoms, 25 k-points, cell with vacuum) to 2.3 min (48 atoms, 36 k-points, cell with vacuum) on 16 vCPUs, summing to 7.8 min.", "r²SCAN single point, 5 runs (16 atoms): from 18 s (9 k-points, cell with vacuum) to 39 s (60 k-points) on 4 vCPUs, summing to 2.1 min.", "r²SCAN relaxation in a fixed cell, 8 runs (cell with vacuum): from 25 s (16 atoms, 16 k-points, 7 steps) to 2.1 min (48 atoms, 8 k-points, 6 steps) on 16 vCPUs (AMD EPYC), summing to 6.9 min.", "r²SCAN single point with band energies, 4 runs (cell with vacuum): from 32 s (32 atoms, 25 k-points, bands at 16 k-points) to 93 s (48 atoms, 10 k-points, bands at 17 k-points) on 16 vCPUs (AMD EPYC), summing to 3.9 min.", "r²SCAN single point with band energies, 2 runs (16 atoms, bands at 1 k-point): 25 s (32 k-points) and 29 s (54 k-points) on 4 vCPUs (AMD EPYC).", "HSE06 single point (16 atoms, 32 k-points): 39 s on 32 vCPUs (AMD EPYC).", "HSE06 single point, 4 runs (cell with vacuum): from 28 s (16 atoms, 9 k-points) to 2.2 min (32 atoms, 6 k-points) on 16 vCPUs (AMD EPYC), summing to 4.8 min.", "Together these used 8.9 vCPU-hours.", "These runs were for 5 cuts of its faces together."]}}